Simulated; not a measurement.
{"film": "amorphous In–Ga–Zn oxide (In:Ga:Zn = 3:1:2)", "defect": "an oxygen vacancy", "method": "Plane-wave PAW DFT in VASP 6.6.1, with the potentials In_d, Ga_d_GW, Zn, O and H, at 450 eV, in a periodic amorphous cell of about 72 metal atoms, made self-consistent at the one k-point (¼, ¼, ¼). Each run begins with a rough one in PBEsol, which in a charged cell gives a BRMIX warning, as it starts from neutral atoms. Every run is a single point at a structure that r²SCAN relaxed in our DFT code, in a cell that a learned potential had quenched. A defect's structure is a minimum from a search about one site. It needn't be the lowest there, nor its charge the stable one. The cell has one defect for about 100 O, and a uniform background cancels any charge. Its O are matched to the perfect film's by the least movement, which also names any vacant site, and a distance from the defect is from the nearest of that site and its H. The O K edge is the absorption of X-rays by one O's 1s electron, in the dipole approximation, as the mean of three polarisations. The cell is made self-consistent, without spin, with a whole 1s electron or half of one taken from that O and from the cell, in the meta-GGA r²SCAN or LAK. With that density held, the empty levels are found at four special k-points. A line's energy is its level, plus the cost in total energy of the whole hole in the same functional, plus one constant for each method, which puts crystalline ZnO's highest peak at 537.6 eV, the median of seven published spectra, which span 1.1 eV. Lines are Gaussians, 1 eV wide at half height, and there are no vibrations or excitations of a second electron. Everything is for 528 to 548 eV. The edge is where the cross-section first reaches 0.25 Mb, the mean energy is weighted by it, and a peak is a maximum that stands out by 3% of the highest. An initial-state shift is the depth of r²SCAN's 1s level with no hole, less the mean in the perfect cell. For that, the levels of the half of the atoms that lie furthest from the defect are aligned with the perfect cell's. The O is the hydroxyl's, or at a vacancy the one within 4 Å whose level the vacancy changes most, up or down. It's compared with the O at the same site of the perfect film. A film's spectrum would be the mean over all its O. In, Ga and Zn count as bonded to O within 2.65, 2.35 and 2.5 Å, and to H within 2.45, 2.2 and 2.25, and H to O within 1.3.", "film's_making": "The film is modelled by 7 cubic, periodic and stoichiometric cells of 168 atoms, with no surface and no hydrogen of their own. A learned potential cooled each from a melt, at 10 K/ps from 1,900 to 700 K, at no pressure. 1 more of this film's cells was dropped for beginning to crystallise. r²SCAN relaxed the cells to zero pressure, though a cube keeps a shear stress of about 1 GPa, and aged them: it put a vacancy (neutral, and +2) or a proton at each O, or a hydride beside each metal atom, relaxed, undid that and relaxed again, and kept any form that was over 0.04 eV lower with no O–O or metal–metal bond. A wider search can still find lower ones. A sputtered or ALD film isn't made so, and its structure may differ.", "known_errors": "At three sites in r²SCAN with a whole hole, a 3×3×3 mesh in place of the four k-points changed the cross-section by 1% on average, and moved the edge and peaks by at most 0.1 eV, though a faint peak can come or go. No larger cell was tried, and no second code has repeated a spectrum.", "lab_check": "Six measured peaks of crystalline β-Ga₂O₃, In₂O₃ and Mg(OH)₂ were compared with our nearest ones. On the scale that we had fixed beforehand, from the highest peaks of ZnO and MgO, r²SCAN's with a whole hole were 1.0 eV off on average, or 30% of the peaks' spacing, which misses our bar of 15%. That matched different peaks of MgO, so after seeing the spectra we set the scale here on ZnO alone. On it the miss is 0.5 eV (15%) with a whole hole in either functional, which is no fresh test. Half a hole does as well on the oxides, but gives no separate first peak in the hydroxide. The heights weren't checked, and we found no measured spectrum of a film like these or of a defect.", "series": "O K edges: oxygen vacancies in amorphous In–Ga–Zn oxide (In:Ga:Zn = 3:1:2)", "cell": {"name": "cell 5, site 86", "atoms_with_no_defect": "In36 Ga12 Zn24 O96", "side_Å": 13.01, "film's_density_g/cm³": 6.19}, "charge": "0", "metals_about_the_vacant_site_in_the_perfect_film": "In4", "atoms_within_4_Å_of_the_defect_or_described_below,_by_their_numbers_in_this_cell,_xyz_in_Å": "the vacant site: 0.00 0.00 0.00; In 10: 0.61 -0.24 -1.59; In 32: 0.01 -1.33 1.68; In 2: -1.84 1.27 0.24; In 21: 1.90 1.28 0.62; O 122: -1.32 0.27 1.99; O 151: 0.07 2.46 1.06; O 119: 1.68 -0.07 2.25; O 94: 1.89 1.71 -1.45; O 105: -0.99 -2.80 0.60; O 166: 0.02 -2.16 -2.32; O 110: -1.96 1.74 -1.82; O 97: 1.68 -2.80 0.01; Ga 38: 0.01 -3.28 -0.89; O 138: 0.20 0.29 -3.55; O 107: 2.64 -0.99 -2.30; In 29: -0.36 1.76 3.21; O 83: 3.78 -0.04 0.01; O 153: -3.90 0.39 0.36", "about_this_form": ["In r²SCAN this form's highest filled level lies 0.3 to 0.7 eV under the conduction edge. ", "The film doesn't go back once this defect is undone, so its changes include a lasting rearrangement."], "O": "atom 122", "is": "the most changed O within 4 Å", "neighbours_(and_how_many_O_each_metal_has)": "In at 2.08 Å (5 O), In at 2.11 Å (4 O), In at 2.15 Å (5 O)", "from_the_defect_Å": 2.4, "in_the_perfect_film": "Ga at 1.93 Å (4 O), In at 2.23 Å (5 O), In at 2.24 Å (6 O), In at 2.31 Å (5 O)", "moved_from_there_Å": 0.45, "initial-state_shift_in_r²SCAN_eV": -0.12, "of_which_the_change_from_the_perfect_film_eV": -0.73, "absorption_in_the_perfect_film": {"cross-section_in_Mb_at_every_0.5_eV_from_528_eV": {"r²SCAN, whole hole": "0.00 0.00 0.00 0.00 0.00 0.00 0.01 0.07 0.22 0.50 0.90 1.13 1.04 0.93 0.95 0.90 0.77 0.63 0.61 0.68 0.74 0.77 0.78 0.74 0.67 0.62 0.50 0.37 0.31 0.29 0.28 0.26 0.25 0.27 0.29 0.30 0.30 0.30 0.31 0.32 0.31", "r²SCAN, half a hole": "0.00 0.00 0.00 0.00 0.00 0.02 0.06 0.14 0.28 0.52 0.83 1.00 0.97 0.97 1.03 1.04 0.90 0.75 0.76 0.88 0.97 0.99 0.97 0.95 0.95 0.82 0.62 0.48 0.43 0.40 0.35 0.31 0.32 0.34 0.34 0.34 0.34 0.35 0.36 0.35 0.34", "LAK, whole hole": "0.00 0.00 0.00 0.00 0.00 0.00 0.02 0.08 0.24 0.54 0.90 1.09 1.00 0.92 0.93 0.86 0.73 0.62 0.60 0.65 0.70 0.72 0.74 0.72 0.66 0.61 0.49 0.37 0.31 0.29 0.28 0.26 0.25 0.26 0.29 0.30 0.29 0.29 0.31 0.31 0.30"}, "peaks_in_eV_(and_Mb)": {"r²SCAN, whole hole": "533.5 (1.14), 539.0 (0.78)", "r²SCAN, half a hole": "533.6 (1.01), 535.2 (1.05), 538.6 (0.99)", "LAK, whole hole": "533.5 (1.09), 539.1 (0.75)"}, "edge_eV": {"r²SCAN, whole hole": 532.08, "r²SCAN, half a hole": 531.91, "LAK, whole hole": 532.03}, "mean_energy_eV": {"r²SCAN, whole hole": 538.17, "r²SCAN, half a hole": 538.41, "LAK, whole hole": 538.16}}, "absorption_with_the_defect": {"cross-section_in_Mb_at_every_0.5_eV_from_528_eV": {"r²SCAN, whole hole": "0.00 0.00 0.00 0.01 0.04 0.17 0.43 0.62 0.67 0.69 0.69 0.63 0.61 0.71 0.67 0.52 0.45 0.47 0.59 0.71 0.74 0.72 0.70 0.67 0.60 0.51 0.43 0.39 0.37 0.33 0.31 0.34 0.40 0.42 0.35 0.30 0.31 0.35 0.34 0.34 0.35", "r²SCAN, half a hole": "0.00 0.00 0.01 0.04 0.13 0.32 0.55 0.67 0.72 0.75 0.79 0.76 0.78 0.76 0.64 0.56 0.53 0.60 0.75 0.85 0.86 0.86 0.87 0.83 0.75 0.63 0.55 0.50 0.42 0.37 0.39 0.43 0.47 0.43 0.38 0.37 0.39 0.38 0.37 0.38 0.37", "LAK, whole hole": "0.00 0.00 0.00 0.01 0.05 0.20 0.44 0.59 0.64 0.68 0.68 0.65 0.64 0.71 0.62 0.48 0.44 0.48 0.59 0.69 0.69 0.68 0.68 0.64 0.57 0.49 0.42 0.39 0.37 0.32 0.31 0.35 0.40 0.40 0.33 0.29 0.31 0.34 0.34 0.34 0.35"}, "peaks_in_eV_(and_Mb)": {"r²SCAN, whole hole": "532.7 (0.70), 534.6 (0.72), 537.9 (0.74), 544.3 (0.42)", "r²SCAN, half a hole": "533.0 (0.79), 534.2 (0.79), 538.8 (0.87), 544.0 (0.47)", "LAK, whole hole": "532.8 (0.68), 534.5 (0.71), 537.7 (0.70), 544.2 (0.41)"}, "edge_eV": {"r²SCAN, whole hole": 530.67, "r²SCAN, half a hole": 530.35, "LAK, whole hole": 530.61}, "mean_energy_eV": {"r²SCAN, whole hole": 538.19, "r²SCAN, half a hole": 538.14, "LAK, whole hole": 538.17}}, "change_from_the_perfect_film_eV": {"edge": {"r²SCAN, whole hole": -1.41, "r²SCAN, half a hole": -1.55, "LAK, whole hole": -1.42}, "mean energy": {"r²SCAN, whole hole": 0.01, "r²SCAN, half a hole": -0.28, "LAK, whole hole": 0.0}}, "run_times": ["r²SCAN ground state, with core levels and field gradients, in VASP, 2 runs (167 to 168 atoms): 627 to 764 s each on 16 vCPUs (AMD EPYC, Intel Xeon).", "r²SCAN single point with a core hole, and its absorption at that density, in VASP, 2 runs (167 to 168 atoms): 2,425 s each on 16 vCPUs (Intel Xeon).", "r²SCAN single point with half a core hole, and its absorption at that density, in VASP, 2 runs (167 to 168 atoms): 2,286 to 2,551 s each on 16 vCPUs (AMD EPYC).", "LAK single point with a core hole, and its absorption at that density, in VASP, 2 runs (167 to 168 atoms): 2,494 to 2,934 s each on 16 vCPUs (AMD EPYC, Intel Xeon).", "LAK ground state, with core levels and field gradients, in VASP, 2 runs (167 to 168 atoms): 633 to 737 s each on 16 vCPUs (Intel Xeon)."]}